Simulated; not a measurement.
{"formula": "MgSiO3", "space_group": "Cmcm", "property": "lattice thermal conductivity", "of": {"temperature_K": 600}, "method": {"name": "the phonons' Boltzmann equation with three-phonon, four-phonon and isotope scattering, and wave-like tunnelling between branches, on forces from r²SCAN", "program": "The DFT code, phono3py 4.13 and FourPhonon 1.3, with our own scripts for the force constants", "known_error": "In our test of r²SCAN near 300 K on 44 crystals that are bonded in three dimensions, it lay typically 13% above single crystals' measured values and 50% above polycrystals', and one in ten was off by a factor of 2."}, "notes": ["The crystal is taken as perfectly ordered, and any mixing of its elements on one kind of site, as in a solid solution, would usually lower the conductivity, and greatly if their masses differ widely.", "The conductivity is a mean over directions, for the perfect lattice as it is at 0 K, whether or not that survives to this temperature.", "The force constants were fitted to the forces in 128 randomly displaced supercells, with Born charges found by perturbation theory with r²SCAN.", "The strongest bonds set the cubic forces' share, which says little of a loosely held atom.", "The carriers' medians are weighted by the heat that each mode carries, and that of the free path needn't be the product of the other two. These medians follow whichever modes still carry the heat, so more scattering can raise them.", "The carriers' speed along a direction is only its part that way, and the figures that name no direction are of the mean.", "Branches are counted from the lowest at each wavevector.", "The phonons' mesh has 1,050 wavevectors, and a listed mode's share of the heat is that of all its equivalent wavevectors together. The modes nearest Γ also stand for the longer waves that the mesh misses, so their shares, and those of the lowest frequencies, depend on the mesh. The four-phonon rates are sampled at random, so the lifetime and share of a mode that is scattered mostly that way can be far off.", "Tunnelling between branches is in the conductivity, and is left out of the shares of the heat and of the medians.", "An element's sites are numbered in the order in which the structure lists them.", "Wavevectors q are in the reciprocal axes of the conventional cell. After ≡ comes the shortest equivalent one.", "The remaining notes are on the crystal's structure and ground state.", "The gap in r²SCAN is typically 20 to 30% too narrow, by our tests."], "structure": {"cell": {"a": 2.685, "b": 9.093, "c": 6.656}, "sites": [["Mg", "4c", 0, 0.2601, 0.25], ["Si", "4a", 0, 0, 0], ["O", "4c", 0, 0.9272, 0.25], ["O", "8f", 0, 0.3739, 0.5557]], "relaxed_in": "r²SCAN", "starting_structure": "a calculated one from the Materials Project"}, "values": {"conductivity_W_per_m_K": 8.7, "conductivity_by_axis_W_per_m_K": {"a": 13, "b": 4.8, "c": 8.5}, "isotopically_pure_conductivity_W_per_m_K": 8.8, "conductivity_in_100_nm_grains_W_per_m_K": 7.8, "conductivity_by_axis_within_one_100_nm_grain_W_per_m_K": {"a": 12, "b": 3.8, "c": 7.8}, "frequency_below_which_heat_is_carried_in_100_nm_grains_cm-1": {"50%": 280, "90%": 594}, "percent_of_heat_by_the_lowest_three_branches_in_100_nm_grains": 40, "lattice_thermal_diffusivity_mm2_per_s": 1.9, "isochoric_heat_capacity_MJ_per_m3_K": 4.5, "heat_carriers": {"median_free_path_nm": 3.4, "median_speed_km_per_s": 5.0, "median_lifetime_ps": 0.67, "percent_of_heat_capacity_that_carries_half_the_heat": 4.0}, "heat_carriers_along_the_best_direction": {"median_speed_km_per_s": 4.4, "median_lifetime_ps": 0.62, "percent_of_heat_capacity_that_carries_half_the_heat": 3.4}, "heat_carriers_along_the_worst_direction": {"median_speed_km_per_s": 4.3, "median_lifetime_ps": 1.9, "percent_of_heat_capacity_that_carries_half_the_heat": 0.17}, "frequency_below_which_heat_is_carried_cm-1": {"50%": 231, "90%": 585}, "percent_of_heat_by_frequency_cm-1": {"0 to 100": 19, "100 to 200": 25, "200 to 300": 15, "300 to 400": 14, "400 to 500": 10, "500 to 600": 8, "600 to 700": 4, "over 700": 4}, "percent_of_heat_by_branch": {"1": 10, "2": 18, "3": 18, "4": 4, "5": 5, "6": 4, "7 to 30": 41}, "modes_that_carry_the_most_heat": [{"branch": 3, "at": "q = (0, 1/5, 0)", "equivalent_wavevectors": 2, "frequency_cm-1": 76, "speed_km_per_s": 10, "lifetime_ps": 11, "percent_of_heat": 2.5}, {"branch": 3, "at": "q = (1/15, 0, 1/7)", "equivalent_wavevectors": 4, "frequency_cm-1": 116, "speed_km_per_s": 11, "lifetime_ps": 4.3, "percent_of_heat": 2.1}, {"branch": 3, "at": "q = (1/15, 0, 0)", "equivalent_wavevectors": 2, "frequency_cm-1": 101, "speed_km_per_s": 12, "lifetime_ps": 5.5, "percent_of_heat": 2.0}, {"branch": 2, "at": "q = (1/15, 1/5, 0)", "equivalent_wavevectors": 4, "frequency_cm-1": 79, "speed_km_per_s": 8.0, "lifetime_ps": 7.3, "percent_of_heat": 2.0}, {"branch": 2, "at": "q = (0, 1/5, 1/7)", "equivalent_wavevectors": 4, "frequency_cm-1": 67, "speed_km_per_s": 6.3, "lifetime_ps": 11, "percent_of_heat": 1.7}, {"branch": 3, "at": "q = (1/15, 1/5, 0)", "equivalent_wavevectors": 4, "frequency_cm-1": 108, "speed_km_per_s": 11, "lifetime_ps": 2.5, "percent_of_heat": 1.2}, {"branch": 2, "at": "q = (1/15, 0, 0)", "equivalent_wavevectors": 2, "frequency_cm-1": 45, "speed_km_per_s": 5.4, "lifetime_ps": 16, "percent_of_heat": 1.2}, {"branch": 2, "at": "q = (0, 0, 1/7)", "equivalent_wavevectors": 2, "frequency_cm-1": 38, "speed_km_per_s": 5.3, "lifetime_ps": 20, "percent_of_heat": 1.2}], "heat_capacity_weighted_anharmonic_linewidth_percent_of_frequency": 3.5, "cubic_forces_at_classical_thermal_displacements_percent_of_harmonic": 14, "four_phonon_percent_of_heat_carrying_phonons_scattering": 17, "tunnelling_percent_of_conductivity": 14}, "ground_state": {"method": "r²SCAN", "program": "dft", "energy_above_hull_meV_per_atom": 246, "magnetic_order": "none"}, "notes_on_the_results": {"notes": ["The conductivity would be 19% higher without four-phonon scattering, and 1% higher in the relaxation-time approximation.", "Our own correction for the longest sound waves, which phono3py's mesh samples poorly, gives 7% of the conductivity.", "The grains' walls are taken to scatter every phonon. The conductivity in grains includes 1.2 W/(m K) of tunnelling, which was calculated again with the walls' scattering added to the modes' widths. The values by axis within one grain include tunnelling.", "Tunnelling isn't calculated again for the mean values without four-phonon scattering and with one isotope of each element, but is held at 1.2 W/(m K).", "By the fitted force constants, the lowest optical mode at Γ is 208 cm⁻¹, moving the atoms mostly along c, with 75% of its kinetic energy on Mg and 20% on O (14% on O2); and the lowest mode of the waves that double the cell, at the zone-boundary point q = (1, 0, 0) ≡ (0, 1, 0), is 110 cm⁻¹, moving the atoms mostly along c, with 65% of its kinetic energy on O (46% on O2 and 19% on O1) and 34% on Si. A mode can be low because its atoms are heavy, so these shares needn't show which atom is held most loosely.", "A separate calculation of its harmonic spectrum, by frozen waves, found no imaginary mode at its own wavevectors.", "The remaining notes are on the crystal's structure and ground state.", "The crystal lies 246 meV per atom above another structure of this formula, a measured one (COD 1548551) in space group P2_1/c."]}, "run_times": {"this_property": ["Drawing of randomly displaced supercells: 2 s on 4 vCPUs (AMD EPYC).", "r²SCAN single point, 123 runs: from 4 s (30 atoms, 2×2×2 k-mesh) to 28 s (50 atoms, 10 k-points) on 4 vCPUs, summing to 26 min.", "r²SCAN single point, 4 runs (50 atoms): from 2 s (2×2×2 k-mesh) to 2 s (12 k-points) on one H100 GPU, summing to 9 s.", "r²SCAN single point, 5 runs: from 3 s (30 atoms, 15 k-points) to 8 s (50 atoms, 12 k-points) on 16 vCPUs (AMD EPYC), summing to 25 s.", "r²SCAN DFPT permittivity and Born charges with their ground state (10 atoms, 120 k-points, further k-points of its own for the field's response): 8 s on 4 vCPUs (AMD EPYC 9R45).", "phono3py and FourPhonon, phonon Boltzmann transport with three-phonon scattering and randomly sampled four-phonon processes, after a fit of force constants to given forces (10 atoms, 1,050 three-phonon q-points): 4.9 min on 16 vCPUs (AMD EPYC).", "Together these used 3.2 vCPU-hours and 9 s of an H100."]}}